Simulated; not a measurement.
{"series": "TaCl5* → TaCl4* + Cl* on TaSi₂(10-12)", "what_changes": "the layer that covers the face", "about": "These values are gathered from the members' own records, and the series may have further members that aren't given here. A pair of members is compared in the methods that have both. The methods disagree on it if two put it in opposite orders, each by more than any stated margin, and it's otherwise too close to tell if one is within that margin. Signs are counted likewise. A percentage is null where the mean size is within the margin. Agreement between methods doesn't show that they're right.", "quantities": [{"quantity": "the top above the free molecule, in eV", "methods_and_checks": ["Plane-wave PAW DFT. rev-vdW-DF2 made the structures and vibrations, from starts that learned potentials proposed, and r²SCAN+rVV10, optB88-vdW and RPBE are single points on those structures. optB88-vdW is close kin to rev-vdW-DF2, so their agreement shows little. RPBE has no dispersion, so it binds large fragments too weakly, to the slab and to each other. A star marks what is adsorbed. Energies are electronic, with no zero-point energy unless they say so. PET-MAD ran with D3 dispersion. A covered cell keeps its whole layer, and no barrier to getting through that is counted. Against 15 barriers of small molecules on Ru, Rh, Ir and NiAl, derived from measurements (three are those of functionals that match molecular beams, one of them RPBE), the mean absolute error was 0.41 eV (46% of the mean size) in rev-vdW-DF2, 0.50 (55%) in r²SCAN+rVV10, 0.35 (39%) in optB88-vdW and 0.16 (18%) in RPBE. On average rev-vdW-DF2 put the 7 from the gas 0.56 eV (77%) too low, the 5 splittings on the surface 0.29 eV (31%) too low and the 3 recombinations 0.28 eV (22%) too high. In rev-vdW-DF2, 29 differences between them of over 0.2 eV (0.87 on average) were 58% off, and 86% had the right sign. So rev-vdW-DF2 missed our pass mark (0.2 eV and 25%, with differences under 50% off and 85% right in sign). RPBE met it. Trends between faces are barely tested. No measured case had a halogen, a precursor or a large ligand, or was on Mo or a silicide. That check is of clean faces. Among spectators only two values were checked, water's binding among O on Ru and CO's barrier to burning among O on Rh (with 0.44 of a layer, against the measured 0.5), and the mean absolute error was 0.18 eV (20% of the mean size) in rev-vdW-DF2, 0.33 (37%) in r²SCAN+rVV10, 0.18 (21%) in optB88-vdW and 0.27 (30%) in RPBE. These are too few for a pass."], "members": [{"member": "none", "rev-vdW-DF2": -1.53, "r²SCAN+rVV10": -1.59, "RPBE": 0.18}, {"member": "N(CH3)2*, 6 in the cell, or 3.9 a nm²", "note": "On the lowest proposed path DFT found no saddle, and its start relaxed straight to the products. Its own record lists doubts. ", "rev-vdW-DF2": 0.6, "r²SCAN+rVV10": 0.4, "optB88-vdW": 0.56, "RPBE": 3.78}, {"member": "CH3*, 10 in the cell, or 6.5 a nm²", "note": "On the lowest proposed path DFT found no saddle, and its products relaxed straight back to the reactants. The path may rise further, so the barrier is a lower bound for it. Its own record lists doubts. ", "rev-vdW-DF2": 0.05, "r²SCAN+rVV10": -0.07, "optB88-vdW": 0.05, "RPBE": 3.06}, {"member": "Cl*, 12 in the cell, or 7.9 a nm²", "note": "Its own record lists doubts. ", "r²SCAN+rVV10": 1.49, "optB88-vdW": 1.24, "RPBE": 3.61}, {"member": "Si*, 18 in the cell, or 11.8 a nm²", "note": "Its own record lists doubts.", "rev-vdW-DF2": -1.21, "r²SCAN+rVV10": -1.35, "optB88-vdW": -1.31, "RPBE": -0.04}, {"member": "H*, 21 in the cell, or 13.8 a nm²", "note": "Its own record lists doubts.", "rev-vdW-DF2": 0.02, "r²SCAN+rVV10": 0.0, "optB88-vdW": -0.17, "RPBE": 1.28}, {"member": "Ta*, 27 in the cell, or 17.7 a nm²", "note": "Its own record lists doubts. ", "rev-vdW-DF2": -5.93, "r²SCAN+rVV10": -6.74, "optB88-vdW": -5.8, "RPBE": -3.77}]}]}